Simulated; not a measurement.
{"formula": "C4H14N2O10Te2V2", "space_group": "P-1", "property": "effective masses", "method": {"name": "r²SCAN+U+rVV10 without spin–orbit coupling or phonons, as the bare bands' conductivity masses, averaged over each edge's carriers at 300 K", "program": "The DFT code and BoltzTraP2 26.3.1", "known_error": "We have no test on bands as narrow as its electrons' and holes', whose masses depend strongly on the functional and the U, and whose real carriers often hop as small polarons."}, "notes": ["A carrier's mass is the harmonic mean over directions.", "The distance to the next band is the least at one k-point, among the states within 0.1 eV of the edge.", "Values are capped at 50 mₑ. A heavier mass is only rough, and the interpolation's noise can make it far too light.", "Coordinates of k are in the reciprocal axes of the conventional cell.", "The remaining notes are on the crystal's structure and ground state.", "In our tests on oxides, the gap in r²SCAN with a U missed measured ones by 0.5 eV on average, and was about as often too wide as too narrow."], "caution": "Some of these results are doubtful; see the notes after them.", "values": {"electron_mass_mₑ": 5.5, "electron_masses_by_direction_mₑ": {"at 15° from a": 2.4, "at 14° from the normal to the ab plane": 15, "at 24° from [1−10]": 16}, "electron_density_of_states_mass_mₑ": 8.1, "effective_density_of_conduction_states_at_300_K_per_cm3": 5.8e+20, "conduction_bottom_at": "near k = (0.41, 0.53, 0.07)", "distance_to_the_next_conduction_band_eV": 0.08, "hole_mass_mₑ": 4.2, "hole_masses_by_direction_mₑ": {"at 7° from [1−10]": 2.6, "along [110]": 3.1, "normal to the ab plane": "over 50"}, "hole_density_of_states_mass_mₑ": 6.5, "effective_density_of_valence_states_at_300_K_per_cm3": 4.2e+20, "valence_top_at": "near k = (0.4, 0.03, 0.18)", "distance_to_the_next_valence_band_eV": 0.19}, "structure": {"cell": {"a": 5.602, "b": 6.364, "c": 9.428, "alpha": 84.09, "beta": 84.74, "gamma": 80.18}, "sites": [["N", "2i", 0.2008, 0.1706, 0.1644], ["H", "2i", 0.1192, 0.1401, 0.0764], ["H", "2i", 0.0819, 0.286, 0.2183], ["H", "2i", 0.2311, 0.0328, 0.2316], ["H", "2i", 0.2372, 0.4906, 0.9735], ["H", "2i", 0.3305, 0.5858, 0.1255], ["H", "2i", 0.4601, 0.7614, 0.7945], ["H", "2i", 0.4691, 0.8628, 0.9601], ["V", "2i", 0.1738, 0.2556, 0.7139], ["C", "2i", 0.3861, 0.4736, 0.0435], ["C", "2i", 0.4323, 0.2479, 0.114], ["O", "2i", 0.0319, 0.8283, 0.3905], ["O", "2i", 0.1218, 0.1526, 0.877], ["O", "2i", 0.1414, 0.5246, 0.7102], ["O", "2i", 0.3433, 0.4543, 0.4263], ["O", "2i", 0.4845, 0.1515, 0.6556], ["Te", "2i", 0.3226, 0.7194, 0.5063]], "relaxed_in": "r²SCAN+U+rVV10 (U = 1 eV on V)", "starting_structure": "a measured one from the Crystallography Open Database"}, "ground_state": {"method": "r²SCAN+U+rVV10", "program": "dft", "energy_above_hull_meV_per_atom": 170, "magnetic_order": "none"}, "notes_on_the_results": {"notes": ["Holes, whose edge lies at a point near k = (0.4, 0.03, 0.18): 2.59 mₑ at 7° from [1−10], 3.11 along [110] and 500 normal to the ab plane, with a harmonic mean of 4.22. Their density-of-states mass, with all bands and valleys, is 6.53 mₑ. At the edge's own wavevector, the next band lies 0.32 eV lower. Among the states within 0.1 eV of the edge, that vertical distance falls to about 0.19 eV.", "HSE06 puts the conduction bottom at zone-boundary point k = (0.5, 0.5, 0), so the electrons' masses may differ from these."]}, "run_times": {"this_property": ["r²SCAN+U+rVV10 single point with band energies, 6 runs (34 atoms, 120 k-points): from 14 s (bands at 2 k-points) to 42 s (bands at 320 k-points) on 16 vCPUs (AMD EPYC), summing to 2.7 min.", "BoltzTraP2, band interpolation and Boltzmann transport (34 atoms, 6 bands, 474 irreducible k-points): 8 s on 4 vCPUs (Intel Xeon).", "Together these used 43 vCPU-minutes."]}}